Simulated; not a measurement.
{"series": "Monolayers with Sn on the site of a cation beside H as an adatom", "what_changes": "the host", "about": "These values are gathered from the members' own records, and the series may have further members that aren't given here. A pair of members is compared in the methods that have both. The methods disagree on it if two put it in opposite orders, each by more than any stated margin, and it's otherwise too close to tell if one is within that margin. Signs are counted likewise. A percentage is null where the mean size is within the margin. Agreement between methods doesn't show that they're right.", "quantities": [{"quantity": "the neutral defect's formation energy, with every element from its own phase, in eV", "methods_and_checks": ["Plane-wave DFT, of single defects or pairs in free-standing monolayers, in cells of 72 to 252 sites at Γ, with no spin–orbit coupling. Each charge's lowest shape and spin was searched for, and charged cells are corrected to a lone defect. HSE06, r²SCAN+rVV10 and rev-vdW-DF2 are relaxed on their own lattices. The screened hybrid, whose exact exchange follows the sheet's screening, is a single point on HSE06's structure. X_Y is X on a site of Y, v a vacancy, ad an adatom and i an interstitial. The levels missed their lab check, by about 15% of the gap against 12 that were measured on substrates, and ordered those no better than chance. HSE06's type of doping was right in 24 of 26 cases. No formation energy was checked against a measurement."], "members": [{"member": "Sn_Mo–H_ad in MoS₂", "HSE06": 5.63, "r²SCAN+rVV10": 5.26, "rev-vdW-DF2": 5.36}, {"member": "Sn_W–H_ad in WS₂", "note": "At the charge 0 the same atoms were 0.1 eV lower as another defect, in HSE06, which isn't counted.", "HSE06": 5.89, "r²SCAN+rVV10": 5.52, "rev-vdW-DF2": 5.57}, {"member": "Sn_W–H_ad in WSe₂", "note": "At the charge 0 the same atoms were 0.4 eV lower as another defect, in HSE06, which isn't counted.", "HSE06": 4.85, "r²SCAN+rVV10": 4.47, "rev-vdW-DF2": 4.46}, {"member": "Sn_Mo–H_ad in MoSe₂", "note": "At the charge 0 the same atoms were 0.1 eV lower as another defect, in HSE06, which isn't counted.", "HSE06": 4.82, "r²SCAN+rVV10": 4.49, "rev-vdW-DF2": 4.51}, {"member": "Sn_Mo–H_ad in MoTe₂", "note": "At the charge 0 the same atoms were 0.2 eV lower as another defect, in HSE06, which isn't counted.", "HSE06": 3.42, "r²SCAN+rVV10": 3.19, "rev-vdW-DF2": 3.18}, {"member": "Sn_B–H_ad in h-BN", "note": "The defect bends or strains the whole cell, so its energies depend on the cell's size, and a substrate would change them.", "HSE06": 4.36, "r²SCAN+rVV10": 4.19, "rev-vdW-DF2": 4.02}, {"member": "Sn_In–H_ad in InSe", "note": "At the charge 0 the same atoms were 0.1 eV lower as another defect, in r²SCAN+rVV10, which isn't counted.", "HSE06": 1.57, "r²SCAN+rVV10": 1.61, "rev-vdW-DF2": 1.31}, {"member": "Sn_Ga–H_ad in GaSe", "HSE06": 1.65, "r²SCAN+rVV10": 1.59, "rev-vdW-DF2": 1.38}, {"member": "Sn_Ga–H_ad in GaS", "HSE06": 1.67, "r²SCAN+rVV10": 1.61, "rev-vdW-DF2": 1.4}], "agreement": {"margin": 0.1, "all methods": {"on_each_member's_sign": {"agree": 9, "disagree": 0}, "on_each_pair's_order": {"agree": 32, "disagree": 0, "too_close_to_tell": 4}}, "r²SCAN+rVV10 against HSE06": {"on_each_member's_sign": {"agree": 9, "disagree": 0}, "on_each_pair's_order": {"agree": 32, "disagree": 0, "too_close_to_tell": 4}, "mean_difference": -0.214, "mean_absolute_difference_as_percent_of_the_mean_size": 5.9, "mean_absolute_difference_in_changes_between_members_as_percent_of_their_mean_size": 9.2}, "rev-vdW-DF2 against HSE06": {"on_each_member's_sign": {"agree": 9, "disagree": 0}, "on_each_pair's_order": {"agree": 32, "disagree": 0, "too_close_to_tell": 4}, "mean_difference": -0.297, "mean_absolute_difference_as_percent_of_the_mean_size": 7.9, "mean_absolute_difference_in_changes_between_members_as_percent_of_their_mean_size": 2.7}}}, {"quantity": "the (+1/0) level, in eV above the middle of each method's own gap", "methods_and_checks": ["Plane-wave DFT, of single defects or pairs in free-standing monolayers, in cells of 72 to 252 sites at Γ, with no spin–orbit coupling. Each charge's lowest shape and spin was searched for, and charged cells are corrected to a lone defect. HSE06, r²SCAN+rVV10 and rev-vdW-DF2 are relaxed on their own lattices. The screened hybrid, whose exact exchange follows the sheet's screening, is a single point on HSE06's structure. X_Y is X on a site of Y, v a vacancy, ad an adatom and i an interstitial. The levels missed their lab check, by about 15% of the gap against 12 that were measured on substrates, and ordered those no better than chance. HSE06's type of doping was right in 24 of 26 cases. No formation energy was checked against a measurement."], "members": [{"member": "Sn_Mo–H_ad in MoS₂", "note": "HSE06's gap is 2.22 eV. At the charge +1, r²SCAN+rVV10 has another shape or spin than HSE06, and rev-vdW-DF2 starts from that.", "HSE06": -0.7, "screened hybrid": -0.67, "r²SCAN+rVV10": -0.69, "rev-vdW-DF2": -0.78}, {"member": "Sn_W–H_ad in WS₂", "note": "HSE06's gap is 2.36 eV. At the charge +1, r²SCAN+rVV10 has another shape or spin than HSE06, and rev-vdW-DF2 starts from that. At the charge 0 the same atoms were 0.1 eV lower as another defect, in HSE06, which isn't counted.", "HSE06": -0.82, "screened hybrid": -0.8, "r²SCAN+rVV10": -0.79, "rev-vdW-DF2": -0.87}, {"member": "Sn_W–H_ad in WSe₂", "note": "HSE06's gap is 2.08 eV. At the charge +1 the same atoms were 0.4 eV lower as another defect, in r²SCAN+rVV10's rough search, which isn't counted. At the charge 0 the same atoms were 0.4 eV lower as another defect, in HSE06, which isn't counted.", "HSE06": -0.75, "screened hybrid": -0.72, "r²SCAN+rVV10": -0.72, "rev-vdW-DF2": -0.79}, {"member": "Sn_Mo–H_ad in MoSe₂", "note": "HSE06's gap is 1.98 eV. At the charge 0 the same atoms were 0.1 eV lower as another defect, in HSE06, which isn't counted.", "HSE06": -0.64, "screened hybrid": -0.61, "r²SCAN+rVV10": -0.62, "rev-vdW-DF2": -0.75}, {"member": "Sn_Mo–H_ad in MoTe₂", "note": "HSE06's gap is 1.57 eV. At the charge 0 the same atoms were 0.2 eV lower as another defect, in HSE06, which isn't counted.", "HSE06": -0.54, "screened hybrid": -0.48, "r²SCAN+rVV10": -0.5, "rev-vdW-DF2": -0.56}, {"member": "Sn_B–H_ad in h-BN", "note": "HSE06's gap is 5.67 eV.", "HSE06": -3.36, "screened hybrid": -3.24}, {"member": "Sn_In–H_ad in InSe", "note": "HSE06's gap is 2.27 eV. At the charge 0 the same atoms were 0.1 eV lower as another defect, in r²SCAN+rVV10, which isn't counted. In HSE06 the charge +1 is never the lowest (negative U).", "HSE06": -0.67, "screened hybrid": -0.67, "r²SCAN+rVV10": -0.75, "rev-vdW-DF2": -0.6}, {"member": "Sn_Ga–H_ad in GaSe", "note": "HSE06's gap is 2.85 eV. In HSE06 the charge +1 is never the lowest (negative U).", "HSE06": -1.38, "screened hybrid": -1.41, "r²SCAN+rVV10": -1.5, "rev-vdW-DF2": -1.26}, {"member": "Sn_Ga–H_ad in GaS", "note": "HSE06's gap is 3.24 eV. In HSE06 the charge +1 is never the lowest (negative U).", "HSE06": -1.41, "screened hybrid": -1.45, "r²SCAN+rVV10": -1.52, "rev-vdW-DF2": -1.46}], "agreement": {"margin": 0.1, "all methods": {"on_each_member's_sign": {"agree": 9, "disagree": 0}, "on_each_pair's_order": {"agree": 24, "disagree": 1, "too_close_to_tell": 11}}, "screened hybrid against HSE06": {"on_each_member's_sign": {"agree": 9, "disagree": 0}, "on_each_pair's_order": {"agree": 28, "disagree": 0, "too_close_to_tell": 8}, "mean_difference": 0.0244, "mean_absolute_difference_as_percent_of_the_mean_size": 3.5, "mean_absolute_difference_in_changes_between_members_as_percent_of_their_mean_size": 6.5}, "r²SCAN+rVV10 against HSE06": {"on_each_member's_sign": {"agree": 8, "disagree": 0}, "on_each_pair's_order": {"agree": 17, "disagree": 0, "too_close_to_tell": 11}, "mean_difference": -0.0225, "mean_absolute_difference_as_percent_of_the_mean_size": 6.4, "mean_absolute_difference_in_changes_between_members_as_percent_of_their_mean_size": 21.0}, "rev-vdW-DF2 against HSE06": {"on_each_member's_sign": {"agree": 8, "disagree": 0}, "on_each_pair's_order": {"agree": 17, "disagree": 0, "too_close_to_tell": 11}, "mean_difference": -0.02, "mean_absolute_difference_as_percent_of_the_mean_size": 7.8, "mean_absolute_difference_in_changes_between_members_as_percent_of_their_mean_size": 23.9}}}, {"quantity": "the (0/-1) level, in eV above the middle of each method's own gap", "methods_and_checks": ["Plane-wave DFT, of single defects or pairs in free-standing monolayers, in cells of 72 to 252 sites at Γ, with no spin–orbit coupling. Each charge's lowest shape and spin was searched for, and charged cells are corrected to a lone defect. HSE06, r²SCAN+rVV10 and rev-vdW-DF2 are relaxed on their own lattices. The screened hybrid, whose exact exchange follows the sheet's screening, is a single point on HSE06's structure. X_Y is X on a site of Y, v a vacancy, ad an adatom and i an interstitial. The levels missed their lab check, by about 15% of the gap against 12 that were measured on substrates, and ordered those no better than chance. HSE06's type of doping was right in 24 of 26 cases. No formation energy was checked against a measurement."], "members": [{"member": "Sn_Mo–H_ad in MoS₂", "note": "HSE06's gap is 2.22 eV.", "HSE06": 0.1, "screened hybrid": 0.12, "r²SCAN+rVV10": 0.1, "rev-vdW-DF2": 0.07}, {"member": "Sn_W–H_ad in WS₂", "note": "HSE06's gap is 2.36 eV. At the charge 0 the same atoms were 0.1 eV lower as another defect, in HSE06, which isn't counted. At the charge -1 the same atoms were 0.2 eV lower as another defect, in r²SCAN+rVV10's rough search, which isn't counted.", "HSE06": 0.02, "screened hybrid": 0.05, "r²SCAN+rVV10": 0.05, "rev-vdW-DF2": 0.02}, {"member": "Sn_W–H_ad in WSe₂", "note": "HSE06's gap is 2.08 eV. At the charge 0 the same atoms were 0.4 eV lower as another defect, in HSE06, which isn't counted. At the charge -1 the same atoms were 0.5 eV lower as another defect, in r²SCAN+rVV10's rough search, which isn't counted.", "HSE06": 0.02, "screened hybrid": 0.05, "r²SCAN+rVV10": 0.06, "rev-vdW-DF2": 0.05}, {"member": "Sn_Mo–H_ad in MoSe₂", "note": "HSE06's gap is 1.98 eV. At the charge 0 the same atoms were 0.1 eV lower as another defect, in HSE06, which isn't counted. At the charge -1 the same atoms were 0.3 eV lower as another defect, in r²SCAN+rVV10's rough search, which isn't counted.", "HSE06": 0.09, "screened hybrid": 0.11, "r²SCAN+rVV10": 0.11, "rev-vdW-DF2": 0.07}, {"member": "Sn_Mo–H_ad in MoTe₂", "note": "HSE06's gap is 1.57 eV. At the charge 0 the same atoms were 0.2 eV lower as another defect, in HSE06, which isn't counted. At the charge -1 the same atoms were 0.3 eV lower as another defect, in r²SCAN+rVV10's rough search, which isn't counted.", "HSE06": 0.07, "screened hybrid": 0.12, "r²SCAN+rVV10": 0.12, "rev-vdW-DF2": 0.07}, {"member": "Sn_B–H_ad in h-BN", "note": "HSE06's gap is 5.67 eV.", "HSE06": 2.06, "screened hybrid": 2.24, "r²SCAN+rVV10": 1.71, "rev-vdW-DF2": 1.86}, {"member": "Sn_In–H_ad in InSe", "note": "No such level was found in or near the gap."}, {"member": "Sn_Ga–H_ad in GaSe", "note": "HSE06's gap is 2.85 eV.", "HSE06": 1.53, "screened hybrid": 1.54, "r²SCAN+rVV10": 1.4}, {"member": "Sn_Ga–H_ad in GaS", "note": "HSE06's gap is 3.24 eV.", "HSE06": 1.64, "screened hybrid": 1.65, "r²SCAN+rVV10": 1.54, "rev-vdW-DF2": 1.51}], "agreement": {"margin": 0.1, "all methods": {"on_each_member's_sign": {"agree": 3, "disagree": 0, "too_close_to_tell": 5}, "on_each_pair's_order": {"agree": 18, "disagree": 0, "too_close_to_tell": 10}}, "screened hybrid against HSE06": {"on_each_member's_sign": {"agree": 3, "disagree": 0, "too_close_to_tell": 5}, "on_each_pair's_order": {"agree": 18, "disagree": 0, "too_close_to_tell": 10}, "mean_difference": 0.0438, "mean_absolute_difference_as_percent_of_the_mean_size": 6.3, "mean_absolute_difference_in_changes_between_members_as_percent_of_their_mean_size": 5.3}, "r²SCAN+rVV10 against HSE06": {"on_each_member's_sign": {"agree": 3, "disagree": 0, "too_close_to_tell": 5}, "on_each_pair's_order": {"agree": 18, "disagree": 0, "too_close_to_tell": 10}, "mean_difference": -0.055, "mean_absolute_difference_as_percent_of_the_mean_size": 13.0, "mean_absolute_difference_in_changes_between_members_as_percent_of_their_mean_size": 15.2}, "rev-vdW-DF2 against HSE06": {"on_each_member's_sign": {"agree": 2, "disagree": 0, "too_close_to_tell": 5}, "on_each_pair's_order": {"agree": 11, "disagree": 0, "too_close_to_tell": 10}, "mean_difference": -0.05, "mean_absolute_difference_as_percent_of_the_mean_size": 10.2, "mean_absolute_difference_in_changes_between_members_as_percent_of_their_mean_size": 10.4}}}]}